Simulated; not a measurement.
{"formula": "Ba3TaAs3O", "space_group": "Pnma", "property": "surface energy and band edges", "of": {"face": "(0 1 0)", "termination": "Ba, with As at 0.11 Å beneath it as cut"}, "method": {"name": "r²SCAN+rVV10 on a slab, with HSE06 for the band edges that are marked so", "program": "dft", "known_error": "In our tests on ten faces, ionisation energies were on average 0.4 eV off in HSE06 and 0.8 in r²SCAN, and up to 1.1 and 1.7 too low (MgO), and seven faces' affinities 0.3 and 0.4 eV off on average, and up to 0.9 and 1.2; the surface energy is untested."}, "notes": ["The band edges are the crystal's own, and leave out the face's states in the gap.", "The cut breaks 13.2 Ba–As (3.29 to 3.55 Å) bonds per nm², for the two new faces together.", "The slab is bare and stoichiometric. A learned potential (PET-OMat) chose its cut and starting positions, from which r²SCAN+rVV10 relaxed it, with its middle held. A reconstruction may have been missed.", "The values leave out spin–orbit coupling.", "The remaining notes are on the crystal's structure and ground state.", "The gap in r²SCAN+rVV10 is typically 20 to 30% too narrow, by our tests."], "values": {"surface_energy_J_per_m2": 0.66, "ionisation_energy_eV": 3.36, "electron_affinity_eV": 2.03, "ionisation_energy_hse06_eV": 3.49, "electron_affinity_hse06_eV": 1.85, "gap_at_face_eV": 1.21, "filled_surface_states_above_valence_top_eV": 0.13, "tensile_surface_stress_averaged_over_directions_N_per_m": 0.6, "outer_atoms_move_out_from_slab_middle_A": {"Ba": -0.07}}, "structure": {"cell": {"a": 6.747, "b": 11.113, "c": 13.498}, "sites": [["Ba", "4c", 0.2228, 0.25, 0.1267], ["Ba", "8d", 0.2433, 0.546, 0.3681], ["Ta", "4c", 0.162, 0.25, 0.545], ["As", "4c", 0.2238, 0.25, 0.3656], ["As", "8d", 0.2355, 0.5558, 0.1169], ["O", "4c", 0.3864, 0.25, 0.9464]], "relaxed_in": "r²SCAN+rVV10", "starting_structure": "a measured one from the Crystallography Open Database", "slab": {"atoms": 64, "thickness_A": 22.2, "surface_cell": {"a": 6.75, "b": 13.5, "gamma": 90.0}}}, "ground_state": {"method": "r²SCAN+rVV10", "program": "dft", "energy_above_hull_meV_per_atom": 0, "magnetic_order": "none"}, "run_times": {"this_property": ["The learned potential PET-OMat, first guess at the structure, which DFT may not use (32 atoms): 16 s on 4 vCPUs (AMD EPYC).", "The learned potential PET-OMat, screening and relaxations of candidate slabs, 3 runs (at most 128 atoms): from 51 s (1 face) to 7.6 min (13 faces) on 16 vCPUs, summing to 11 min.", "r²SCAN+rVV10 relaxation in a fixed cell, 6 runs (cell with vacuum): from 35 s (32 atoms, 6 k-points, 6 steps) to 77 s (96 atoms, 3 k-points, 7 steps) on 16 vCPUs, summing to 5.4 min.", "r²SCAN+rVV10 single point, 4 runs (32 atoms): from 25 s (2 k-points, cell with vacuum) to 39 s (6 k-points, cell with vacuum) on 4 vCPUs (AMD EPYC), summing to 2.1 min.", "r²SCAN+rVV10 single point, 8 runs: from 10 s (32 atoms, 18 k-points) to 68 s (96 atoms, 6 k-points, cell with vacuum) on 16 vCPUs (AMD EPYC), summing to 4.2 min.", "r²SCAN+rVV10 single point with band energies, 5 runs: from 16 s (32 atoms, 16 k-points, bands at 1 k-point) to 3.0 min (96 atoms, 6 k-points, bands at 14 k-points, cell with vacuum) on 16 vCPUs (AMD EPYC), summing to 6.6 min.", "HSE06 single point with band energies (32 atoms, 4 k-points, bands at 3 k-points): 27 s on 32 vCPUs (AMD EPYC).", "HSE06 single point, 3 runs (cell with vacuum): from 32 s (32 atoms, 2 k-points) to 2.0 min (64 atoms, 2 k-points) on 16 vCPUs (AMD EPYC), summing to 3.4 min.", "Together these used 8.5 vCPU-hours.", "These runs were for 3 cuts of its faces together."]}}